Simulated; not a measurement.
{"formula": "Mn2FePt", "space_group": "I-4m2", "property": "plasma frequency and Fermi velocity", "method": {"name": "r²SCAN", "program": "The DFT code and BoltzTraP2 26.3.1", "known_error": "In our tests on 28 metals, its plasma frequencies missed the measured ones by 13% in the median and were mostly too high, most of all in the magnets Fe and FeSn, at 1.7 and 2.6 times the measured."}, "notes": ["BoltzTraP2 interpolated the bands from 330 irreducible k-points. The sums over the Fermi surface are at 300 K, without spin–orbit coupling. The plasma frequency is Drude's, unscreened. All electrons are taken to have one mean free path λ, which isn't calculated. Correlations that make electrons heavier are left out.", "These are the figures of the magnetic order that is given, and can change much with that order.", "The remaining notes are on the crystal's structure and ground state.", "r²SCAN puts the magnetic metals Cr, Fe and Co too low in energy beside many of their compounds, so one that has been made can seem unstable, most of all where that element is among its competing phases.", "r²SCAN can give a metal moments that are too large, or that the real one lacks, and can choose the wrong order.", "r²SCAN's large moments on Mn made several metals' volumes over 5% too large in our tests."], "structure": {"cell": {"a": 3.747, "c": 7.86}, "sites": [["Mn", "2a", 0, 0, 0], ["Mn", "2c", 0, 0.5, 0.25], ["Fe", "2b", 0, 0, 0.5], ["Pt", "2d", 0, 0.5, 0.75]], "relaxed_in": "r²SCAN", "starting_structure": "a calculated one from the Alexandria database"}, "values": {"plasma_frequency_eV": 4.47, "rms_fermi_velocity_1e5_m_per_s": 4.48, "resistivity_times_mean_free_path_1e-16_ohm_m2": 12.4, "lowest_plasma_frequency_eV": 4.15, "highest_plasma_frequency_eV": 5.04, "resistivity_times_mean_free_path_along_best_axis_1e-16_ohm_m2": 9.75, "resistivity_times_mean_free_path_along_worst_axis_1e-16_ohm_m2": 14.4, "spin_polarisation_of_current_percent": 5}, "ground_state": {"method": "r²SCAN", "program": "dft", "energy_above_hull_meV_per_atom": 99, "magnetic_order": "ferrimagnetic"}, "notes_on_the_results": {"notes": ["The plasma frequency is 4.15 eV in the ab plane and 5.04 along c, with a root mean square of 4.47.", "The resistivity times λ is 14.4 × 10⁻¹⁶ Ω m² in the ab plane and 9.75 along c, with a harmonic mean of 12.4.", "The mean plasma frequency is 3.24 eV for the majority spin and 3.07 eV for the minority spin, which add in squares. In these sums the two spins have 0.17 and 0.36 states per eV and atom, with root-mean-square velocities of 5.77 and 3.73 × 10⁵ m/s. With one relaxation time, the current's spin polarisation is 5%, in favour of the majority spin."]}, "run_times": {"this_property": ["r²SCAN single point with band energies, 3 runs (4 atoms, 3,888 k-points, spin-polarised): from 19 s (bands at 330 k-points) to 37 s (bands at 320 k-points) on 16 vCPUs (Intel Xeon), summing to 77 s.", "BoltzTraP2, band interpolation and Boltzmann transport, 2 runs (4 atoms, 8 bands): 16 s (153 irreducible k-points) and 17 s (330 irreducible k-points) on 4 vCPUs (AMD EPYC).", "Together these used 23 vCPU-minutes."]}}